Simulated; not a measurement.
{"material": "Ir(111) on CdF₂(111) (fluorite structure)", "family": "metal films on oxides and halides", "design": {"metal": "Ir(111)", "substrate": "CdF2(111)"}, "interface": "Ir(111) on CdF₂(111) (fluorite structure)", "metal_structure": "fcc", "model": "A clean film on a clean face, at 0 K. It is strained to a common cell with at least six of its atoms to a layer, and never to a smaller one or a multiple of that, even where the two lattices match, so it usually meets the face at many different sites. The work of adhesion is the work to part them, or twice the metal's surface energy if that is less. The contact angle follows from it by the Young–Dupré equation.", "method": "r²SCAN+rVV10 with PAW at 450 eV, in the DFT code. The learned potential PET-MAD searched for the face's reconstruction and the film's placing, and DFT relaxed the lowest that it found, with the ceramic's lower half held and the film's outer layers rigid. There is no dipole correction. Each material's crystal and surface energy, and an insulator's band edges, were calculated once beforehand, and aren't among this design's timed runs.", "check_against_measurements": {"summary": "The work of adhesion was compared with published wetting, mostly read at second hand (Harding 1970, Ogino 1973, Li 1992, Gladkikh 2015, and others). Nearly all is of liquid drops, whose works were divided by 0.78, the median ratio of the liquids' measured tensions to the calculated surface energies. On 46 pairs, changes were 0.73 J/m² off, against 0.84 for predicting none, but changes of substrate alone were no better than predicting none, and Fe, Co and Ni on silica came out about 1 J/m² too low. So the least change is supported only for a change of metal. A single contact angle, fitted to all pairs, does better, at 0.60. Pairs that reacted in the laboratory were left out, though some are allowed here, such as Ti on MgO. The angle was not scored, and the height and the barrier are unchecked. Three pairs that were found later, on Y₂O₃ and BaTiO₃, were missed by 0.4 to 0.6 J/m², and leave those figures nearly as they are. Only 16 of the listed crystals were compared, so the rest are unchecked, as are films of Sb, Bi and compounds.", "properties": {"work of adhesion": {"bar": "missed, with an error in a change of 0.73 J/m² where at most 0.45 was allowed, and 73% of signs right where 80% were needed", "least_change_taken_as_resolved": "0.8 J/m²"}}, "failed": {"a work of adhesion's change between two substrates": "an error in a change of 0.68 J/m², against a bar of 0.45 and 0.60 for predicting no change"}}, "known_limit": "The work to part is the strained film's, while the metal's surface energy is the unstrained one. The contact angle, the cap on the work of adhesion and any interface energy therefore mix the two, and may be biased where the strain changes the film's area by over 5%, as it does in this cell. The size of that bias wasn't calculated.", "warnings": ["A barrier below about 1 eV may be no barrier at all, since r²SCAN's Fermi level stops near its own conduction edge, which lies up to 0.8 eV below HSE06's."], "work_of_adhesion_J_per_m2": 0.88, "work_to_part_J_per_m2": 0.88, "work_to_part_before_sides_relax_J_per_m2": 1.35, "work_to_part_by_PET_MAD_J_per_m2": 0.56, "given_back_as_sides_relax_J_per_m2": {"film": 0.02, "ceramic": 0.45}, "contact_angle_degrees": 134, "metal_surface_energy_J_per_m2": 2.91, "ceramic_surface_energy_mean_of_both_faces_J_per_m2": 0.61, "first_layer_above_highest_ceramic_atom_angstrom": 2.13, "first_layer_to_nearest_ceramic_atom": {"Ir–F": {"least_angstrom": 2.16, "mean_angstrom": 2.73, "film_atoms": 13, "film_atoms_near_the_least": 5, "near_means_within_angstrom": 0.35}, "Ir–Cd": {"least_angstrom": 2.92, "mean_angstrom": 3.33, "film_atoms": 13, "film_atoms_near_the_least": 6, "near_means_within_angstrom": 0.35}}, "in_the_top_angstrom_of_a_cell_of_the_bare_face": "1 F and 1 Cd", "area_angstrom2": 87.2, "film_principal_strains": [0.0266, 0.0266], "angle_as_laid_between_film_shortest_in_plane_bond_and_face_shortest_repeat_degrees": 5.2, "k_mesh": [3, 3, 1], "electron_barrier_with_HSE06_edges_eV": 0.91, "ceramic_HSE06_gap_on_its_mesh_eV": 5.28, "barrier_range_over_the_middle_atoms_eV": 1.12, "barrier_definition": "The bulk's HSE06 conduction edge, lined up on the electrostatic potential at the slab's middle atoms, less the slab's r²SCAN+rVV10 Fermi level. The range is the span of those atoms' line-ups. That span is between single sites of a thin, relaxed slab, and isn't the mean's error. In 173 test designs the innermost atoms alone moved the mean by at most about 0.25 eV.", "bulk_HSE06_and_r2SCAN_edges_seconds_on_16_CPUs": 9, "crystals": ["CdF₂ is indexed in Fm-3m, with a = 5.364 Å, as DFT relaxed it. It started from the Crystallography Open Database's entry 9009006, which PET-MAD relaxed first."], "structure_relaxed_by_PET_MAD": {"cell_angstrom": [[-1.897, 9.855, 0.0], [-7.586, -6.57, 0.0], [0.0, 0.0, 27.835]], "elements": ["F", "F", "F", "F", "F", "F", "F", "Cd", "Cd", "Cd", "Cd", "Cd", "Cd", "Cd", "F", "F", "F", "F", "F", "F", "F", "F", "F", "F", "F", "F", "F", "F", "Cd", "Cd", "Cd", "Cd", "Cd", "Cd", "Cd", "F", "F", "F", "F", "F", "F", "F", "F", "F", "F", "F", "F", "F", "F", "Cd", "Cd", "Cd", "Cd", "Cd", "Cd", "Cd", "F", "F", "F", "F", "F", "F", "F", "Ir", "Ir", "Ir", "Ir", "Ir", "Ir", "Ir", "Ir", "Ir", "Ir", "Ir", "Ir", "Ir", "Ir", "Ir", "Ir", "Ir", "Ir", "Ir", "Ir", "Ir", "Ir", "Ir", "Ir", "Ir", "Ir", "Ir", "Ir", "Ir", "Ir", "Ir", "Ir", "Ir", "Ir", "Ir", "Ir", "Ir", "Ir", "Ir", "Ir", "Ir", "Ir", "Ir", "Ir", "Ir", "Ir", "Ir", "Ir", "Ir", "Ir", "Ir", "Ir"], "positions_angstrom": [[-3.796, 2.188, 5.5], [-1.899, 5.473, 5.5], [-7.589, 2.188, 5.5], [-1.899, -1.097, 5.5], [-7.589, -4.382, 5.5], [-5.692, -1.097, 5.5], [-5.692, 5.473, 5.5], [-5.692, 1.092, 6.283], [-3.796, 4.377, 6.283], [-1.899, 7.662, 6.283], [-3.796, -2.193, 6.283], [-1.899, 1.092, 6.283], [-7.589, -2.193, 6.283], [-7.589, 4.377, 6.283], [-7.588, -0.002, 7.06], [-5.692, 3.282, 7.06], [-3.795, 6.568, 7.06], [-5.692, -3.288, 7.06], [-3.795, -0.002, 7.06], [-1.899, 3.282, 7.06], [-1.899, 9.853, 7.06], [-5.691, 1.094, 8.609], [-3.794, 4.379, 8.609], [-1.897, 7.664, 8.609], [-3.794, -2.191, 8.609], [-1.897, 1.094, 8.609], [-7.587, -2.191, 8.609], [-7.587, 4.379, 8.609], [-7.586, 0.0, 9.387], [-5.69, 3.285, 9.387], [-3.793, 6.57, 9.387], [-5.69, -3.285, 9.387], [-3.793, 0.0, 9.387], [-1.897, 3.285, 9.387], [0.0, 0.0, 9.387], [-3.821, 2.124, 10.3], [-1.98, 5.522, 10.221], [-7.632, 2.278, 10.314], [-1.909, -1.093, 10.155], [-7.567, -4.476, 10.215], [-5.62, -1.038, 10.205], [-5.591, 5.438, 10.345], [-7.594, -0.031, 11.663], [-5.673, 3.159, 11.935], [-3.826, 6.799, 12.218], [-5.736, -3.237, 11.658], [-3.651, -0.033, 12.223], [-1.801, 3.318, 11.655], [-2.098, 9.726, 12.223], [-3.766, 2.182, 12.588], [-1.904, 5.457, 12.458], [-7.615, 2.215, 12.602], [-1.927, -1.081, 13.367], [-7.532, -4.376, 12.458], [-5.734, -1.1, 12.429], [-5.632, 5.441, 12.62], [-5.915, 0.818, 13.573], [-3.676, 4.347, 13.271], [-1.374, 7.276, 13.674], [-4.403, -2.423, 13.669], [-1.786, 1.823, 13.682], [-7.597, -2.158, 13.516], [-7.578, 4.474, 13.228], [-7.147, 2.751, 15.849], [-8.314, 5.2, 15.82], [-9.926, 2.97, 15.838], [-11.524, 0.695, 15.837], [-5.545, 4.97, 15.847], [-9.493, 7.761, 15.746], [-11.112, 5.471, 15.805], [-12.682, 3.208, 15.835], [-6.679, 7.499, 15.792], [-8.772, 0.473, 15.803], [-12.302, 8.028, 15.813], [-6.286, 12.338, 15.846], [-7.857, 10.096, 15.769], [-5.696, 3.391, 18.018], [-6.877, 5.939, 17.974], [-8.475, 3.641, 17.998], [-10.074, 1.363, 17.989], [-11.679, -0.902, 17.996], [-8.021, 8.456, 17.879], [-9.645, 6.175, 17.916], [-11.239, 3.893, 17.993], [-5.262, 8.196, 17.987], [-9.207, 10.954, 17.959], [-10.794, 8.703, 17.908], [-12.385, 6.42, 17.974], [-6.426, 10.715, 17.977], [-4.24, 4.065, 20.121], [-5.407, 6.592, 20.121], [-7.012, 4.318, 20.121], [-8.617, 2.044, 20.121], [-10.222, -0.231, 20.121], [-6.574, 9.119, 20.121], [-8.179, 6.845, 20.121], [-9.784, 4.57, 20.121], [-11.389, 2.296, 20.121], [-7.741, 11.646, 20.121], [-9.346, 9.372, 20.121], [-10.951, 7.098, 20.121], [-12.556, 4.823, 20.121], [-7.158, 2.717, 22.335], [-8.325, 5.244, 22.335], [-9.93, 2.97, 22.335], [-11.535, 0.696, 22.335], [-5.553, 4.992, 22.335], [-9.492, 7.771, 22.335], [-11.097, 5.497, 22.335], [-12.702, 3.223, 22.335], [-6.72, 7.519, 22.335], [-8.763, 0.443, 22.335], [-12.264, 8.024, 22.335], [-6.283, 12.32, 22.335], [-7.887, 10.046, 22.335]]}, "structure_relaxed_by_DFT": {"cell_angstrom": [[-1.897, 9.855, 0.0], [-7.586, -6.57, 0.0], [0.0, 0.0, 27.835]], "elements": ["F", "F", "F", "F", "F", "F", "F", "Cd", "Cd", "Cd", "Cd", "Cd", "Cd", "Cd", "F", "F", "F", "F", "F", "F", "F", "F", "F", "F", "F", "F", "F", "F", "Cd", "Cd", "Cd", "Cd", "Cd", "Cd", "Cd", "F", "F", "F", "F", "F", "F", "F", "F", "F", "F", "F", "F", "F", "F", "Cd", "Cd", "Cd", "Cd", "Cd", "Cd", "Cd", "F", "F", "F", "F", "F", "F", "F", "Ir", "Ir", "Ir", "Ir", "Ir", "Ir", "Ir", "Ir", "Ir", "Ir", "Ir", "Ir", "Ir", "Ir", "Ir", "Ir", "Ir", "Ir", "Ir", "Ir", "Ir", "Ir", "Ir", "Ir", "Ir", "Ir", "Ir", "Ir", "Ir", "Ir", "Ir", "Ir", "Ir", "Ir", "Ir", "Ir", "Ir", "Ir", "Ir", "Ir", "Ir", "Ir", "Ir", "Ir", "Ir", "Ir", "Ir", "Ir", "Ir", "Ir", "Ir", "Ir"], "positions_angstrom": [[-3.796, 2.188, 5.5], [-1.899, 5.473, 5.5], [-7.589, 2.188, 5.5], [-1.899, -1.097, 5.5], [-7.589, -4.382, 5.5], [-5.692, -1.097, 5.5], [-5.692, 5.473, 5.5], [-5.692, 1.092, 6.283], [-3.796, 4.377, 6.283], [-1.899, 7.662, 6.283], [-3.796, -2.193, 6.283], [-1.899, 1.092, 6.283], [-7.589, -2.193, 6.283], [-7.589, 4.377, 6.283], [-7.588, -0.002, 7.06], [-5.692, 3.282, 7.06], [-3.795, 6.568, 7.06], [-5.692, -3.288, 7.06], [-3.795, -0.002, 7.06], [-1.899, 3.282, 7.06], [-1.899, 9.853, 7.06], [-5.691, 1.094, 8.609], [-3.794, 4.379, 8.609], [-1.897, 7.664, 8.609], [-3.794, -2.191, 8.609], [-1.897, 1.094, 8.609], [-7.587, -2.191, 8.609], [-7.587, 4.379, 8.609], [-7.586, 0.0, 9.387], [-5.69, 3.285, 9.387], [-3.793, 6.57, 9.387], [-5.69, -3.285, 9.387], [-3.793, 0.0, 9.387], [-1.897, 3.285, 9.387], [0.0, 0.0, 9.387], [-3.789, 2.142, 10.273], [-1.968, 5.519, 10.135], [-7.631, 2.235, 10.242], [-1.91, -1.093, 10.071], [-7.562, -4.467, 10.134], [-5.635, -1.046, 10.113], [-5.636, 5.461, 10.284], [-7.589, -0.065, 11.609], [-5.689, 3.174, 11.755], [-3.815, 6.795, 11.98], [-5.79, -3.204, 11.604], [-3.661, -0.059, 11.989], [-1.714, 3.372, 11.599], [-2.092, 9.734, 11.979], [-3.884, 2.126, 12.652], [-1.898, 5.462, 12.396], [-7.612, 2.262, 12.574], [-1.915, -1.079, 13.149], [-7.546, -4.368, 12.408], [-5.724, -1.096, 12.355], [-5.6, 5.431, 12.61], [-5.885, 0.859, 13.383], [-3.664, 4.338, 13.088], [-1.452, 7.334, 13.493], [-4.326, -2.373, 13.491], [-1.814, 1.705, 13.489], [-7.578, -2.128, 13.426], [-7.587, 4.491, 13.061], [-7.141, 2.745, 15.646], [-8.306, 5.205, 15.622], [-9.907, 2.982, 15.635], [-11.522, 0.677, 15.636], [-5.546, 4.965, 15.646], [-9.492, 7.76, 15.587], [-11.114, 5.466, 15.615], [-12.702, 3.217, 15.634], [-6.671, 7.495, 15.611], [-8.772, 0.474, 15.618], [-12.3, 8.025, 15.621], [-6.285, 12.34, 15.644], [-7.857, 10.099, 15.599], [-5.693, 3.387, 17.811], [-6.864, 5.936, 17.763], [-8.475, 3.64, 17.788], [-10.069, 1.364, 17.78], [-11.673, -0.9, 17.782], [-8.024, 8.455, 17.692], [-9.631, 6.171, 17.714], [-11.235, 3.895, 17.785], [-5.262, 8.194, 17.777], [-9.202, 10.963, 17.75], [-10.797, 8.696, 17.712], [-12.385, 6.418, 17.765], [-6.42, 10.715, 17.767], [-4.234, 4.064, 19.911], [-5.401, 6.591, 19.911], [-7.006, 4.317, 19.911], [-8.611, 2.042, 19.911], [-10.216, -0.232, 19.911], [-6.568, 9.118, 19.911], [-8.173, 6.844, 19.911], [-9.778, 4.569, 19.911], [-11.383, 2.295, 19.911], [-7.735, 11.645, 19.911], [-9.34, 9.371, 19.911], [-10.945, 7.096, 19.911], [-12.55, 4.822, 19.911], [-7.152, 2.716, 22.125], [-8.319, 5.243, 22.125], [-9.924, 2.969, 22.125], [-11.529, 0.695, 22.125], [-5.547, 4.99, 22.125], [-9.486, 7.77, 22.125], [-11.091, 5.496, 22.125], [-12.696, 3.222, 22.125], [-6.714, 7.518, 22.125], [-8.757, 0.442, 22.125], [-12.258, 8.023, 22.125], [-6.277, 12.319, 22.125], [-7.881, 10.044, 22.125]]}, "notes_on_the_results": {"warnings": ["The ceramic's top, from which the height is taken, is at its highest F, and 0.22 Å above the bare face's. Of the atoms in its outer 1 Å, 5 of 7 F have risen by 0.11 to 0.22 Å, 3 of 7 Cd have risen by 0.12 to 0.66 Å, 2 of 7 F have sunk by 0.19 to 0.21 Å and 1 of 7 Cd has sunk by 0.13 Å. The rest have kept their heights within 0.1 Å."]}, "run_times": ["search of a film's placings with PET-MAD (115 atoms): 219 s on 16 vCPUs (AMD EPYC).", "r²SCAN+rVV10 relaxation of a slab, 5 runs (52 to 115 atoms): 29 to 796 s each on 16 vCPUs (AMD EPYC).", "r²SCAN+rVV10 levels of a slab (115 atoms): 98 s on 16 vCPUs (AMD EPYC)."]}